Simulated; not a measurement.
{"material": "AgTaO₃/Ba₀.₅Sr₀.₅Sn₀.₇₅Ge₀.₂₅O₃ on PrScO₃(001)", "family": "junctions of perovskite oxides", "design": {"substrate": "PrScO3", "face": "001", "first": "AgTaO3", "second": "Ba0.5Sr0.5Sn0.75Ge0.25O3"}, "junction": "AgTaO₃/Ba₀.₅Sr₀.₅Sn₀.₇₅Ge₀.₂₅O₃ on PrScO₃(001)", "structure": "perovskite", "substrate": "PrScO₃", "face": "(001)", "method": {"program": "dft", "version": "0.2.0 for most permittivities and relaxations of superlattices", "settings": "PAW at 520 eV. Each layer is relaxed in r²SCAN as a strained bulk crystal. Its band edges are those of a dielectric-dependent hybrid, which is PBE0 with its share of exact exchange set once to the inverse of the layer's electronic permittivity in r²SCAN. r²SCAN adds the shifts from a finer k-mesh and from spin–orbit coupling. The potentials at the atoms of an r²SCAN superlattice line up the two layers, whose middles are held while the interfaces relax, and the barriers are the mean of its two interfaces'."}, "check_against_measurements": {"summary": "The barrier for holes was compared with five measured junctions (Schafranek et al., 2011; Treske et al., 2015; Baniecki et al., 2017; Kim et al., 2019; Hoffmann et al., 2026), which are too few for a verdict. Two of the five are photoemission values that their authors think 0.3 and 0.4 eV too small, and two more junctions were left out since laboratories disagree. Its mean error was 0.58 eV in a value, more than the measured values' mean size of 0.34 eV, and 0.43 eV in a change between two junctions, which beats predicting no change (0.73 eV) only through one of the five. Two barriers calculated as 1.1 eV were measured as 0.16 and 0.30 eV, and one calculated as −0.54 eV as 0.15 eV. HSE06, which hadn't been chosen beforehand, did better on the same five, with 0.37 eV in a value and 0.16 eV in a change. The barrier for electrons did worse than predicting no change, with a mean error of 1.2 eV on six junctions, whose values were derived from valence offsets and gaps, or from tunnelling fits that their authors call underestimates (Kim et al., 2017 and 2019; Cho et al., 2021). Alloys and the gaps are unchecked.", "properties": {"barrier for holes": {"bar": "missed, with too few cases, an error in a change of 0.43 eV, against a bar of 0.35 and 0.73 for predicting no change, and an error in a value of 0.58 eV, against a bar of 0.17", "least_change_taken_as_resolved": "0.75 eV"}}, "failed": {"barrier for electrons": "an error in a change of 0.83 eV, against a bar of 0.13 and 0.27 for predicting no change"}}, "warnings": "An alloy is one small ordered cell, the interfaces are undoped, and the atoms don't vibrate. Whether a layer could be grown, or would relax its strain, separate or take another structure, is untested. Each bulk layer keeps a centre of inversion, so a ferroelectric is calculated unpolarised. The superlattice's free planes can polarise. In five junctions with a titanate, barring their moves in the plane changed the r²SCAN line-up by up to 0.05 eV. Relaxed in the DFT code's r²SCAN, eleven alloys' lattice constants lay from 0.1% below to 0.8% above the interpolated ones, so an alloy's strains can be out by that much. Two B cations in equal amounts are in rock-salt order, whose gap may be far from a random alloy's. The layers share an AO plane at one interface and a BO₂ plane at the other, and the barriers are the mean of the two. Those planes leave no charge even where the cations' valences differ, so any electron gas is left out.", "definitions": "The barrier for electrons is the second layer's conduction edge less the first's, and that for holes is the first's valence edge less the second's. Of the four methods, the last is the result, and the only one that the check against measurements speaks of. The substrate only sets the lattice in the plane. Strain is positive under tension, against a lattice that in an alloy is interpolated linearly between calculated ones.", "barriers_from_the_first_layer_into_the_second_eV": {"r²SCAN": {"electrons": -0.772, "holes": 0.246}, "HSE06": {"electrons": -0.96, "holes": 0.337}, "dielectric-dependent hybrid": {"electrons": -0.818, "holes": 0.721}, "that hybrid with spin–orbit coupling": {"electrons": -0.796, "holes": 0.805}}, "calculated_alignment": "staggered (type II)", "layers": [{"material": "AgTaO₃", "is_an_ordered_model_of_an_alloy": false, "strains_along_the_cell_vectors_in_the_plane_percent": [2.77, 2.77], "principal_strains_in_the_plane_percent": [2.77, 2.77], "strain_along_the_growth_percent": -1.22, "mean_bonds_A": {"Ta–O": 2.01}, "mean_B_O_B_angles_degrees": {"in the plane": 167.2, "across the plane": 160.0}, "electronic_permittivity_r2scan": 5.95, "share_of_exact_exchange": 0.168, "orbitals_of_the_edges_r2scan": {"valence": {"O 2p": 0.632, "Ag 4d": 0.368}, "conduction": {"Ta 5d": 0.999}}, "gap_eV": {"r²SCAN": 2.214, "HSE06": 3.244, "dielectric-dependent hybrid": 3.276, "that hybrid with spin–orbit coupling": 3.173}, "structure_before_relaxing_A": {"symbols": ["O", "O", "O", "O", "O", "O", "O", "O", "O", "O", "O", "O", "Ta", "Ta", "Ta", "Ta", "Ag", "Ag", "Ag", "Ag"], "cell": [[5.708, 0.0, 0.0], [0.0, 5.708, 0.0], [0.0, 0.0, 7.726166]], "positions": [[1.2843, 1.5697, -0.193167], [4.1383, 1.2843, 0.193167], [1.5697, 4.4237, -0.193167], [4.4237, 4.1383, 0.193167], [0.28538, 0.0, 1.931542], [2.56862, 2.854, 1.931542], [1.2843, 1.5697, 4.056251], [4.1383, 1.2843, 3.669916], [1.5697, 4.4237, 4.056251], [4.4237, 4.1383, 3.669916], [-0.28538, 0.0, 5.794625], [3.13938, 2.854, 5.794625], [0.0, 0.0, 0.0], [2.854, 2.854, 0.0], [0.0, 0.0, 3.863083], [2.854, 2.854, 3.863083], [2.854, 0.0, 1.931542], [0.0, 2.854, 1.931542], [2.854, 0.0, 5.794625], [0.0, 2.854, 5.794625]]}, "structure_after_relaxing_A": {"symbols": ["O", "O", "O", "O", "O", "O", "O", "O", "O", "O", "O", "O", "Ta", "Ta", "Ta", "Ta", "Ag", "Ag", "Ag", "Ag"], "cell": [[5.708, 0.0, 0.0], [0.0, 5.708, 0.0], [0.0, 0.0, 7.757847]], "positions": [[1.426796, 1.42719, 7.531257], [4.280796, 1.42681, 0.22659], [1.427204, 4.28119, 7.531257], [4.281204, 4.28081, 0.22659], [0.341435, 9.6e-05, 1.939462], [2.512565, 2.854096, 1.939462], [1.426796, 1.42719, 4.105514], [4.280796, 1.42681, 3.652333], [1.427204, 4.28119, 4.105514], [4.281204, 4.28081, 3.652333], [5.366565, -9.6e-05, 5.818385], [3.195435, 2.853904, 5.818385], [0.0, 0.0, 0.0], [2.854, 2.854, 0.0], [0.0, 0.0, 3.878923], [2.854, 2.854, 3.878923], [2.879116, -3.2e-05, 1.939462], [-0.025116, 2.853968, 1.939462], [2.828884, 3.2e-05, 5.818385], [0.025116, 2.854032, 5.818385]]}}, {"material": "Ba₀.₅Sr₀.₅Sn₀.₇₅Ge₀.₂₅O₃", "is_an_ordered_model_of_an_alloy": true, "strains_along_the_cell_vectors_in_the_plane_percent": [0.11, 0.11], "principal_strains_in_the_plane_percent": [0.11, 0.11], "strain_along_the_growth_percent": 0.27, "mean_bonds_A": {"Sn–O": 2.057, "Ge–O": 1.937}, "mean_B_O_B_angles_degrees": {"in the plane": 169.8, "across the plane": 173.5}, "electronic_permittivity_r2scan": 4.27, "share_of_exact_exchange": 0.234, "orbitals_of_the_edges_r2scan": {"valence": {"O 2p": 0.999}, "conduction": {"O 2s": 0.232, "O 2p": 0.137, "Sn 5s": 0.455, "Ge 4s": 0.133, "Ba 6s": 0.021, "Sr 5s": 0.016}}, "gap_eV": {"r²SCAN": 1.688, "HSE06": 2.621, "dielectric-dependent hybrid": 3.179, "that hybrid with spin–orbit coupling": 3.183}, "structure_before_relaxing_A": {"symbols": ["O", "O", "O", "O", "O", "O", "O", "O", "O", "O", "O", "O", "Sn", "Sn", "Sn", "Ge", "Ba", "Sr", "Ba", "Sr"], "cell": [[5.708, 0.0, 0.0], [0.0, 5.708, 0.0], [0.0, 0.0, 8.058913]], "positions": [[1.2843, 1.5697, -0.201469], [4.1383, 1.2843, 0.201469], [1.5697, 4.4237, -0.201469], [4.4237, 4.1383, 0.201469], [0.285405, 0.0, 2.014728], [2.568595, 2.854, 2.014728], [1.2843, 1.5697, 4.230925], [4.1383, 1.2843, 3.827988], [1.5697, 4.4237, 4.230925], [4.4237, 4.1383, 3.827988], [-0.285405, 0.0, 6.044185], [3.139405, 2.854, 6.044185], [0.0, 0.0, 0.0], [2.854, 2.854, 0.0], [0.0, 0.0, 4.029457], [2.854, 2.854, 4.029457], [2.854, 0.0, 2.014728], [0.0, 2.854, 2.014728], [2.854, 0.0, 6.044185], [0.0, 2.854, 6.044185]]}, "structure_after_relaxing_A": {"symbols": ["O", "O", "O", "O", "O", "O", "O", "O", "O", "O", "O", "O", "Sn", "Sn", "Sn", "Ge", "Ba", "Sr", "Ba", "Sr"], "cell": [[5.708, 0.0, 0.0], [0.0, 5.708, 0.0], [0.007186, -0.005926, 8.085428]], "positions": [[1.230029, 1.631997, 7.977794], [4.115779, 1.26904, -0.023068], [1.599407, 4.433035, 8.108495], [4.485157, 4.070077, 0.107634], [0.048678, 0.117242, 2.037888], [2.782362, 2.783755, 2.12746], [1.479055, 1.479624, 4.137967], [4.293516, 1.53613, 4.059723], [1.42167, 4.165944, 4.025705], [4.236131, 4.22245, 3.94746], [5.666508, -0.123167, 6.047539], [2.932824, 2.918319, 5.957968], [0.0, -0.0, -0.0], [2.854, 2.854, -0.0], [0.003593, -0.002963, 4.042714], [2.857593, 2.851037, 4.042714], [2.865713, -0.007555, 2.082201], [0.020946, 2.83527, 2.106755], [2.849473, 0.001629, 6.003226], [-0.01376, 2.866804, 5.978673]]}}], "superlattice": {"thicknesses_A": {"AgTaO₃": 21.3, "Ba₀.₅Sr₀.₅Sn₀.₇₅Ge₀.₂₅O₃": 26.3}, "atoms_held": [1, 3, 6, 8, 11, 14, 17, 20, 23, 26, 29, 31, 34, 36, 39, 42, 45, 48, 51, 53, 56, 59, 63, 66, 70, 73, 76, 79, 82, 85, 89, 92, 95, 98, 102, 105, 108, 111, 115, 118], "structure_before_relaxing_A": {"symbols": ["O", "O", "O", "O", "O", "O", "O", "O", "O", "O", "O", "O", "O", "O", "O", "O", "O", "O", "O", "O", "O", "O", "O", "O", "O", "O", "O", "O", "O", "O", "O", "O", "O", "Ta", "Ta", "Ta", "Ta", "Ta", "Ta", "Ta", "Ta", "Ta", "Ta", "Ta", "Ag", "Ag", "Ag", "Ag", "Ag", "Ag", "Ag", "Ag", "Ag", "Ag", "Ag", "O", "O", "O", "O", "O", "O", "O", "O", "O", "O", "O", "O", "O", "O", "O", "O", "O", "O", "O", "O", "O", "O", "O", "O", "O", "O", "O", "O", "O", "O", "O", "O", "O", "O", "O", "O", "O", "O", "O", "Sn", "Sn", "Sn", "Sn", "Sn", "Sn", "Sn", "Sn", "Sn", "Sn", "Ge", "Ge", "Ge", "Ba", "Ba", "Ba", "Sr", "Sr", "Sr", "Ba", "Ba", "Ba", "Ba", "Sr", "Sr", "Sr"], "cell": [[5.708, 0.0, 0.0], [0.0, 5.708, 0.0], [0.023354, -0.01926, 47.61172]], "positions": [[1.450151, 1.407931, 47.38513], [1.426796, 1.42719, 7.531257], [1.426796, 1.42719, 15.289104], [4.280796, 1.42681, 7.984437], [4.280796, 1.42681, 15.742284], [1.450558, 4.26193, 47.38513], [1.427204, 4.28119, 7.531257], [1.427204, 4.28119, 15.289104], [4.281204, 4.28081, 7.984437], [4.281204, 4.28081, 15.742284], [0.341435, 9.6e-05, 1.939462], [0.341435, 9.6e-05, 9.697309], [0.341435, 9.6e-05, 17.455156], [2.512565, 2.854096, 1.939462], [2.512565, 2.854096, 9.697309], [2.512565, 2.854096, 17.455156], [1.426796, 1.42719, 4.105514], [1.426796, 1.42719, 11.863361], [1.426796, 1.42719, 19.621208], [4.280796, 1.42681, 3.652333], [4.280796, 1.42681, 11.41018], [4.280796, 1.42681, 19.168027], [1.427204, 4.28119, 4.105514], [1.427204, 4.28119, 11.863361], [1.427204, 4.28119, 19.621208], [4.281204, 4.28081, 3.652333], [4.281204, 4.28081, 11.41018], [4.281204, 4.28081, 19.168027], [5.366565, -9.6e-05, 5.818385], [5.366565, -9.6e-05, 13.576232], [3.195435, 2.853904, 5.818385], [3.195435, 2.853904, 13.576232], [3.195435, 2.853904, 21.334079], [0.0, 0.0, 0.0], [5.708, 0.0, 7.757847], [5.708, 0.0, 15.515694], [2.854, 2.854, 7.757847], [2.854, 2.854, 15.515694], [5.708, 0.0, 3.878923], [5.708, 0.0, 11.63677], [5.708, 0.0, 19.394617], [2.854, 2.854, 3.878923], [2.854, 2.854, 11.63677], [2.854, 2.854, 19.394617], [2.879116, -3.2e-05, 1.939462], [2.879116, -3.2e-05, 9.697309], [2.879116, -3.2e-05, 17.455156], [5.682884, 2.853968, 1.939462], [5.682884, 2.853968, 9.697309], [5.682884, 2.853968, 17.455156], [2.828884, 3.2e-05, 5.818385], [2.828884, 3.2e-05, 13.576232], [0.025116, 2.854032, 5.818385], [0.025116, 2.854032, 13.576232], [0.025116, 2.854032, 21.334079], [1.22464, 1.636441, 23.247802], [1.231826, 1.630515, 31.33323], [1.239012, 1.624589, 39.418658], [4.117575, 1.267558, 23.332368], [4.124761, 1.261632, 31.417796], [4.131947, 1.255706, 39.503224], [4.139133, 1.24978, 47.588652], [1.594018, 4.437479, 23.378503], [1.601203, 4.431553, 31.463931], [1.60839, 4.425627, 39.549359], [4.486954, 4.068595, 23.46307], [4.49414, 4.062669, 31.548498], [4.501325, 4.056743, 39.633926], [4.485157, 4.070077, 0.107634], [0.050475, 0.11576, 25.393324], [0.057661, 0.109834, 33.478752], [0.064847, 0.103908, 41.56418], [2.784158, 2.782273, 25.482896], [2.791344, 2.776347, 33.568324], [2.798531, 2.770421, 41.653752], [1.480852, 1.478142, 27.493403], [1.488038, 1.472216, 35.578831], [1.495224, 1.46629, 43.664259], [4.295313, 1.534648, 27.415159], [4.302499, 1.528722, 35.500587], [4.309685, 1.522796, 43.586015], [1.423466, 4.164462, 27.381141], [1.430652, 4.158536, 35.466569], [1.437838, 4.15261, 43.551997], [4.237928, 4.220968, 27.302896], [4.245114, 4.215042, 35.388324], [4.252299, 4.209116, 43.473752], [5.661119, 5.589277, 21.317547], [5.668304, 5.583351, 29.402975], [5.67549, 5.577425, 37.488403], [5.682676, 5.571499, 45.573831], [2.934621, 2.916837, 29.313404], [2.941806, 2.910911, 37.398832], [2.948993, 2.904985, 45.48426], [5.709797, -0.001482, 23.355436], [5.716982, -0.007408, 31.440864], [5.724168, -0.013334, 39.526292], [2.855796, 2.852518, 23.355436], [2.862982, 2.846592, 31.440864], [2.870168, 2.840666, 39.526292], [2.854, 2.854, 0.0], [5.71339, -0.004445, 27.39815], [5.720576, -0.010371, 35.483578], [5.727762, -0.016297, 43.569006], [2.859389, 2.849555, 27.39815], [2.866575, 2.843629, 35.483578], [2.873761, 2.837703, 43.569006], [2.86751, -0.009037, 25.437637], [2.874695, 5.693037, 33.523065], [2.881881, 5.687111, 41.608493], [0.022743, 2.833788, 25.462191], [0.029929, 2.827862, 33.547619], [0.037115, 2.821936, 41.633047], [2.844084, 0.006073, 21.273234], [2.851269, 0.000147, 29.358662], [2.858456, -0.005779, 37.44409], [2.865642, -0.011705, 45.529518], [5.696036, 2.865322, 29.334109], [5.703223, 2.859396, 37.419537], [5.710409, 2.85347, 45.504965]]}, "structure_after_relaxing_A": {"symbols": ["O", "O", "O", "O", "O", "O", "O", "O", "O", "O", "O", "O", "O", "O", "O", "O", "O", "O", "O", "O", "O", "O", "O", "O", "O", "O", "O", "O", "O", "O", "O", "O", "O", "Ta", "Ta", "Ta", "Ta", "Ta", "Ta", "Ta", "Ta", "Ta", "Ta", "Ta", "Ag", "Ag", "Ag", "Ag", "Ag", "Ag", "Ag", "Ag", "Ag", "Ag", "Ag", "O", "O", "O", "O", "O", "O", "O", "O", "O", "O", "O", "O", "O", "O", "O", "O", "O", "O", "O", "O", "O", "O", "O", "O", "O", "O", "O", "O", "O", "O", "O", "O", "O", "O", "O", "O", "O", "O", "O", "Sn", "Sn", "Sn", "Sn", "Sn", "Sn", "Sn", "Sn", "Sn", "Sn", "Ge", "Ge", "Ge", "Ba", "Ba", "Ba", "Sr", "Sr", "Sr", "Ba", "Ba", "Ba", "Ba", "Sr", "Sr", "Sr"], "cell": [[5.708, 0.0, 0.0], [0.0, 5.708, 0.0], [0.023354, -0.01926, 47.61172]], "positions": [[1.387384, 1.413664, 47.340589], [1.426796, 1.42719, 7.531257], [1.477912, 1.359156, 15.26885], [4.280796, 1.42681, 7.984437], [4.34379, 1.48942, 15.718784], [1.355783, 4.273397, 47.355301], [1.427204, 4.28119, 7.531257], [1.35102, 4.205349, 15.301475], [4.281204, 4.28081, 7.984437], [4.203334, 4.351321, 15.740394], [0.317754, 0.046881, 1.949356], [0.341435, 9.6e-05, 9.697309], [0.336658, 0.011344, 17.435567], [2.502512, 2.913672, 1.974948], [2.512565, 2.854096, 9.697309], [2.598775, 2.791394, 17.426917], [1.350256, 1.473182, 4.128585], [1.426796, 1.42719, 11.863361], [1.416084, 1.427717, 19.556889], [4.164923, 1.288273, 3.642262], [4.280796, 1.42681, 11.41018], [4.256803, 1.384257, 19.256012], [1.507912, 4.345797, 4.127348], [1.427204, 4.28119, 11.863361], [1.434146, 4.27324, 19.486539], [4.417943, 4.142281, 3.654203], [4.281204, 4.28081, 11.41018], [4.251513, 4.302297, 19.181622], [5.353296, 0.000844, 5.820787], [5.366565, -9.6e-05, 13.576232], [3.19436, 2.852796, 5.81688], [3.195435, 2.853904, 13.576232], [3.081562, 2.898492, 21.314863], [0.013161, 0.017973, 0.03767], [5.708, 0.0, 7.757847], [5.532241, 0.006976, 15.529519], [2.854, 2.854, 7.757847], [2.681505, 2.837558, 15.477184], [5.727497, -0.199435, 3.904654], [5.708, -0.0, 11.63677], [5.594766, -0.010577, 19.35103], [2.839998, 2.646669, 3.864031], [2.854, 2.854, 11.63677], [2.713981, 2.850067, 19.391582], [2.901817, -0.113988, 1.953954], [2.879116, -3.2e-05, 9.697309], [2.785319, -0.01201, 17.401766], [5.675286, 2.784007, 1.910179], [5.682884, 2.853968, 9.697309], [5.587285, 2.866187, 17.455528], [2.845221, -0.058827, 5.841849], [2.828884, 3.2e-05, 13.576232], [-0.002835, 2.791602, 5.834587], [0.025116, 2.854032, 13.576232], [-0.063728, 2.862329, 21.57309], [1.252733, 1.598046, 23.221018], [1.231826, 1.630515, 31.33323], [1.236345, 1.628133, 39.421331], [4.110418, 1.263899, 23.462788], [4.124761, 1.261632, 31.417796], [4.131518, 1.257929, 39.533061], [4.339052, 1.428351, 47.650584], [1.573357, 4.427478, 23.409525], [1.601203, 4.431553, 31.463931], [1.611913, 4.43137, 39.533535], [4.421114, 4.129569, 23.616025], [4.49414, 4.062669, 31.548498], [4.500538, 4.05785, 39.645986], [4.262368, 4.36487, 0.079988], [0.097364, 0.139498, 25.42116], [0.057661, 0.109834, 33.478752], [0.09918, 0.075464, 41.575518], [2.70806, 2.768532, 25.522978], [2.791344, 2.776347, 33.568324], [2.743884, 2.80446, 41.663803], [1.464424, 1.48317, 27.556672], [1.488038, 1.472216, 35.578831], [1.481997, 1.494287, 43.693729], [4.278196, 1.526068, 27.419677], [4.302499, 1.528722, 35.500587], [4.294601, 1.515846, 43.522302], [1.41862, 4.16396, 27.431062], [1.430652, 4.158536, 35.466569], [1.458863, 4.181068, 43.645807], [4.239237, 4.206304, 27.302835], [4.245114, 4.215042, 35.388324], [4.276289, 4.200213, 43.4677], [5.578744, 5.598083, 21.301705], [5.647895, 5.577745, 29.41365], [5.67549, 5.577425, 37.488403], [5.591272, 5.684191, 45.602123], [2.957702, 2.919174, 29.330065], [2.941806, 2.910911, 37.398832], [3.056051, 2.876129, 45.491141], [5.692002, -0.006661, 23.378456], [5.716982, -0.007408, 31.440864], [5.72604, -0.012974, 39.531011], [2.854996, 2.850233, 23.427213], [2.862982, 2.846592, 31.440864], [2.867279, 2.844417, 39.527959], [2.821744, 2.871147, -0.022921], [5.707761, -0.006968, 27.415063], [5.720576, -0.010371, 35.483578], [5.72813, -0.006035, 43.585294], [2.842647, 2.84311, 27.427635], [2.866575, 2.843629, 35.483578], [2.886585, 2.841053, 43.57387], [2.857859, -0.020368, 25.486567], [2.874695, 5.693037, 33.523065], [2.883, 5.68814, 41.616346], [0.013215, 2.823316, 25.491088], [0.029929, 2.827862, 33.547619], [0.045946, 2.828705, 41.637868], [2.809141, 0.009305, 21.416172], [2.848211, -0.002889, 29.372445], [2.858456, -0.005779, 37.44409], [2.878151, -0.006203, 45.5455], [5.681799, 2.864667, 29.345359], [5.703223, 2.859396, 37.419537], [5.71374, 2.844777, 45.508765]]}}, "run_times": ["r²SCAN relaxation of a strained layer in the DFT code, 4 runs (20 atoms): 21 to 90 s each on 16 vCPUs (AMD EPYC, Intel Xeon).", "r²SCAN bands and permittivity of a strained layer in the DFT code, 2 runs (20 atoms): 118 to 182 s each on 16 vCPUs (AMD EPYC, Intel Xeon).", "r²SCAN, HSE06, dielectric-dependent hybrid and spin–orbit levels of a strained layer in the DFT code, 2 runs (20 atoms): 105 to 134 s each on 16 vCPUs (AMD EPYC).", "r²SCAN relaxation of the superlattice (120 atoms): 285 s on 16 vCPUs (AMD EPYC)."]}